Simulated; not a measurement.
{"material": "amorphous SiO₂/largely crystalline HfO₂ with an oxide layer of 75% Sn and 25% Ge", "family": "dipole layers between amorphous silica and largely crystalline hafnia", "design": {"dopant": "Sn", "codopant": "Ge", "share": 25}, "added_cations_1e14_per_cm2": {"Ge": 1.81, "Sn": 5.44}, "method": "Learned potentials made this structure. NEP89 quenched the two films, and PET-MAD relaxed them, and then, with every mass set to 25 u, melted the middle of the stack at 5000 K, held it at 3200 K for 4.5 ps, cooled it to 1400 K in 9 ps and then to 100 K, and relaxed it. r²SCAN at 500 eV (PAW, Γ point, dipole correction) then relaxed it for up to 12 steps, towards 0.12 eV/Å. Atoms tagged 0 stayed where the potentials put them, and those tagged 2 moved as one body. The undoped stacks' and crystalline oxides' values were calculated beforehand in the DFT code, with the same PAW files. A threshold shift is the vacuum step of a blank, which is the same stack with a layer of HfO₂, less this stack's.", "check_against_measurements": "This method missed its check: for six elements, differences between mean shifts were 0.32 V off, where 0.25 was allowed and predicting no change gives 0.44. That supports a large change's direction, and not its size. The other quantities are unchecked. No measured shift was compared for Ge. No measured shift was compared for Sn.", "limits": "There is no silicon channel, gate metal or fixed charge, and the layer was put at the interface by hand. The potentials have no explicit long-range electrostatics. PET-MAD's energies favour large dipoles more than r²SCAN's do, so it probably exaggerates differences between layers. The slab's free faces can set its gap. The melt's height is fixed by an assumed volume for each oxide, which the added thickness mostly repeats.", "note": "This is one small glass. Its step scatters from glass to glass by 0.6 to 1.2 V, depending on the layer, so only the mean of many is a prediction. A state's shares are as the DFT code divides it among the atoms, and another division would give other shares.", "zero_of_the_shifts": "The blank only adds HfO₂ to HfO₂, which should shift nothing, yet its vacuum step lies 0.26 ± 0.05 V from that of the stack with no layer, for an unknown cause. So the zero of these shifts is unsure by about that much, and those from the blank were mostly more negative than the measured ones.", "threshold_shift_of_all_cells_V": {"mean": 0.03, "standard_error": 0.074, "cells": 123, "mean_from_the_stack_with_no_layer": 0.295}, "r2SCAN": {"vacuum_step_hafnia_less_silica_eV": -2.121, "slab_gap_eV": 3.239, "highest_filled_state_shares": {"O": 0.96, "Si": 0.03, "Hf": 0.0, "Ge": 0.0, "Sn": 0.0}, "lowest_empty_state_shares": {"O": 0.58, "Si": 0.03, "Hf": 0.03, "Ge": 0.01, "Sn": 0.35}, "threshold_shift_V": 1.354, "largest_force_left_eV_per_angstrom": 0.117, "dopants": {"Ge": {"effective_coordination_number": 3.97, "oxygen_bond_angstrom": 1.753, "share_of_its_oxygens_on_Si": 0.25, "share_of_its_oxygens_on_Hf": 0.62}, "Sn": {"effective_coordination_number": 4.76, "oxygen_bond_angstrom": 2.011, "share_of_its_oxygens_on_Si": 0.35, "share_of_its_oxygens_on_Hf": 0.48}}, "Si_O_Si_bridges": 40, "oxygens_on_one_Si": 16, "O_O_bonds": 0}, "structure_from_the_learned_potentials": {"cell_angstrom": [10.5, 10.5, 30.0], "elements": "O Si Si O O Si Si O O Si O O O O O O Si Si O O O O O Si O O O O O Si O O Si Si Si O O O O O Si O Si O O Si O Si O O O O O O Si Si Si O Si O Si O O O O O Si Si Si O O O O O Hf O O O O O Hf O Hf O Hf O O O O Hf O O O O O Hf O Hf Hf O Hf O O Hf Hf O O O O Hf O O Hf O O Hf Hf O Hf Hf O Hf Hf O O O Hf O O O O Hf O Hf O O Hf Hf O O O O O O O Ge O Sn O O O O Sn O O O Sn Ge Sn Sn O O O Sn O O O O", "tags": "100010010110110111110011000011111010011100101100100110011100101100100111222212212121221211222221122221211212112212211212111111212112211222111111111111111111111111111111", "positions_angstrom": [[2.521, 6.007, 10.939], [0.858, 0.258, 6.85], [0.683, 7.931, 6.502], [0.767, 7.976, 8.132], [5.007, 2.952, 11.826], [5.648, 7.048, 6.756], [1.409, 3.101, 6.915], [6.985, 9.851, 12.599], [6.904, 7.275, 5.704], [1.419, 3.255, 12.61], [8.031, 3.601, 16.206], [8.52, 2.298, 8.377], [3.156, 1.864, 10.197], [5.392, 3.397, 14.758], [2.857, 6.079, 8.222], [0.304, 1.507, 10.277], [8.523, 9.269, 12.581], [4.509, 2.79, 10.299], [8.781, 7.992, 11.566], [1.71, 8.805, 10.538], [10.346, 3.455, 6.657], [1.143, 9.414, 5.968], [1.678, 1.632, 12.589], [9.546, 0.551, 10.554], [4.306, 6.373, 6.1], [8.108, 4.556, 7.156], [7.948, 8.412, 7.789], [8.141, 2.042, 5.904], [8.092, 1.351, 10.494], [7.275, 2.351, 9.469], [0.437, 6.41, 12.934], [6.608, 5.752, 15.722], [5.565, 7.934, 10.712], [8.178, 8.204, 6.168], [9.813, 5.257, 13.066], [1.36, 10.481, 8.373], [1.685, 6.778, 5.974], [1.422, 3.637, 11.031], [6.304, 9.113, 9.802], [9.505, 10.467, 12.079], [8.206, 0.493, 6.458], [6.148, 6.028, 7.905], [2.399, 5.874, 16.095], [6.993, 0.261, 7.553], [5.441, 9.356, 14.686], [5.44, 9.69, 13.098], [1.627, 2.932, 8.502], [8.802, 3.104, 6.981], [9.863, 9.718, 9.653], [5.395, 8.51, 7.486], [6.852, 3.969, 9.407], [8.838, 5.35, 11.767], [4.511, 7.11, 9.838], [9.749, 0.4, 6.972], [2.838, 5.842, 6.628], [1.621, 2.402, 10.005], [8.168, 6.585, 10.978], [6.59, 6.803, 11.256], [6.639, 9.308, 8.221], [1.596, 1.596, 6.282], [8.155, 5.16, 15.761], [2.412, 4.269, 6.342], [4.847, 8.602, 12.016], [5.688, 1.908, 9.521], [9.667, 7.594, 5.978], [8.064, 9.692, 5.463], [3.529, 5.816, 9.686], [0.899, 9.18, 9.223], [7.376, 5.182, 8.473], [8.316, 6.166, 9.399], [2.67, 6.344, 17.726], [4.151, 4.304, 9.717], [4.652, 6.51, 22.726], [4.322, 8.259, 24.537], [3.173, 10.01, 24.111], [7.13, 4.76, 24.49], [7.688, 8.611, 16.698], [9.575, 8.263, 24.534], [7.173, 10.013, 22.531], [8.966, 8.894, 14.073], [0.509, 1.26, 23.004], [7.268, 6.251, 18.854], [5.766, 4.759, 23.012], [10.198, 8.743, 16.829], [3.176, 3.009, 24.108], [1.878, 4.765, 24.487], [4.674, 4.455, 17.301], [7.179, 6.504, 22.529], [8.842, 5.397, 14.334], [7.447, 10.063, 20.422], [4.649, 3.01, 22.718], [4.648, 10.013, 22.726], [9.9, 6.513, 22.721], [1.877, 1.26, 24.477], [9.574, 4.765, 24.537], [2.008, 10.03, 20.452], [6.496, 4.77, 20.9], [8.429, 6.51, 24.114], [5.764, 1.262, 23.015], [9.572, 1.256, 24.532], [8.428, 3.011, 24.119], [0.808, 1.137, 20.798], [1.924, 3.014, 22.524], [4.815, 1.692, 19.163], [7.853, 2.048, 17.35], [7.179, 3.01, 22.533], [4.424, 6.363, 19.717], [9.9, 3.014, 22.729], [1.622, 4.764, 19.818], [1.59, 8.259, 17.327], [9.894, 10.01, 22.716], [7.133, 8.26, 24.483], [8.873, 7.579, 17.913], [1.924, 10.007, 22.524], [1.928, 6.51, 22.524], [7.999, 3.058, 20.549], [5.696, 4.941, 19.017], [4.318, 1.264, 24.536], [2.667, 4.111, 18.273], [3.176, 6.509, 24.112], [3.712, 0.321, 19.949], [6.15, 9.781, 16.481], [1.761, 6.71, 20.02], [7.732, 0.616, 15.825], [9.146, 4.725, 20.781], [2.924, 8.362, 19.414], [0.515, 4.764, 23.01], [2.65, 9.769, 16.663], [1.881, 8.262, 24.481], [1.488, 7.109, 15.674], [0.888, 8.271, 20.999], [8.427, 10.009, 24.113], [7.13, 1.264, 24.492], [8.036, 6.308, 20.707], [5.318, 8.789, 18.026], [4.32, 4.756, 24.531], [0.513, 8.264, 23.006], [5.762, 8.261, 23.012], [8.188, 0.151, 18.617], [6.095, 1.193, 20.697], [8.692, 1.123, 20.903], [0.936, 10.045, 18.737], [5.805, 8.558, 20.772], [8.475, 8.234, 20.051], [0.327, 7.154, 18.731], [5.115, 4.866, 15.622], [1.907, 4.362, 16.392], [4.136, 2.532, 13.533], [2.622, 2.113, 17.974], [9.191, 2.705, 18.867], [10.176, 1.174, 17.037], [5.834, 1.103, 17.493], [9.408, 10.055, 15.596], [4.354, 0.461, 12.969], [2.322, 8.678, 13.359], [4.204, 3.553, 19.591], [1.743, 1.028, 16.552], [4.705, 8.082, 19.456], [2.265, 0.077, 13.626], [10.064, 0.94, 19.196], [3.052, 1.413, 14.974], [2.678, 3.871, 13.405], [3.783, 5.912, 15.204], [1.764, 7.446, 11.974], [6.742, 3.105, 18.871], [9.008, 5.981, 16.842], [0.69, 0.243, 14.903], [0.009, 3.788, 13.201]]}, "structure_after_r2SCAN": {"cell_angstrom": [10.5, 10.5, 30.0], "elements": "O Si Si O O Si Si O O Si O O O O O O Si Si O O O O O Si O O O O O Si O O Si Si Si O O O O O Si O Si O O Si O Si O O O O O O Si Si Si O Si O Si O O O O O Si Si Si O O O O O Hf O O O O O Hf O Hf O Hf O O O O Hf O O O O O Hf O Hf Hf O Hf O O Hf Hf O O O O Hf O O Hf O O Hf Hf O Hf Hf O Hf Hf O O O Hf O O O O Hf O Hf O O Hf Hf O O O O O O O Ge O Sn O O O O Sn O O O Sn Ge Sn Sn O O O Sn O O O O", "tags": "100010010110110111110011000011111010011100101100100110011100101100100111222212212121221211222221122221211212112212211212111111212112211222111111111111111111111111111111", "positions_angstrom": [[2.502, 5.974, 10.901], [0.858, 0.258, 6.85], [0.683, 7.931, 6.502], [0.767, 7.976, 8.132], [5.009, 2.887, 11.809], [5.648, 7.048, 6.756], [1.409, 3.101, 6.915], [7.181, 9.708, 12.633], [6.904, 7.275, 5.704], [1.593, 3.154, 12.643], [8.538, 3.263, 16.316], [8.52, 2.298, 8.377], [3.22, 1.78, 10.101], [5.671, 3.138, 14.753], [2.857, 6.079, 8.222], [0.363, 1.524, 10.335], [8.718, 9.16, 12.543], [4.537, 2.743, 10.269], [8.975, 7.913, 11.489], [1.691, 8.781, 10.549], [10.346, 3.455, 6.657], [1.143, 9.414, 5.968], [1.886, 1.527, 12.607], [9.597, 0.568, 10.577], [4.306, 6.373, 6.1], [8.108, 4.556, 7.156], [7.948, 8.412, 7.789], [8.141, 2.042, 5.904], [8.158, 1.398, 10.539], [7.314, 2.362, 9.494], [0.527, 6.292, 13.017], [6.982, 5.342, 16.075], [5.65, 7.874, 10.74], [8.178, 8.204, 6.168], [9.923, 5.111, 13.077], [1.36, 10.481, 8.373], [1.685, 6.778, 5.974], [1.634, 3.558, 11.075], [6.328, 9.068, 9.809], [9.615, 10.431, 12.084], [8.206, 0.493, 6.458], [6.148, 6.028, 7.905], [2.799, 5.54, 16.302], [6.993, 0.261, 7.553], [5.754, 9.218, 14.763], [5.652, 9.562, 13.174], [1.627, 2.932, 8.502], [8.802, 3.104, 6.981], [9.873, 9.752, 9.647], [5.395, 8.51, 7.486], [6.852, 3.969, 9.407], [8.94, 5.282, 11.786], [4.57, 7.032, 9.911], [9.749, 0.4, 6.972], [2.838, 5.842, 6.628], [1.698, 2.364, 9.988], [8.284, 6.515, 10.969], [6.72, 6.775, 11.273], [6.639, 9.308, 8.221], [1.596, 1.596, 6.282], [8.545, 4.83, 15.882], [2.412, 4.269, 6.342], [5.002, 8.512, 12.098], [5.748, 1.88, 9.526], [9.667, 7.594, 5.978], [8.064, 9.692, 5.463], [3.547, 5.781, 9.678], [0.899, 9.18, 9.223], [7.376, 5.182, 8.473], [8.378, 6.108, 9.39], [3.08, 6.01, 17.926], [4.161, 4.261, 9.698], [5.29, 6.134, 22.862], [4.96, 7.884, 24.672], [3.811, 9.634, 24.246], [7.769, 4.384, 24.626], [8.206, 8.335, 16.664], [10.213, 7.887, 24.67], [7.811, 9.638, 22.667], [9.252, 8.662, 13.971], [1.148, 0.885, 23.14], [7.808, 5.877, 18.938], [6.404, 4.384, 23.148], [10.661, 8.47, 16.913], [3.814, 2.634, 24.244], [2.516, 4.39, 24.622], [5.077, 3.998, 17.456], [7.817, 6.128, 22.665], [8.963, 5.144, 14.368], [8.023, 9.694, 20.548], [5.287, 2.634, 22.853], [5.286, 9.637, 22.862], [10.538, 6.138, 22.857], [2.515, 0.885, 24.612], [10.212, 4.39, 24.673], [2.581, 9.659, 20.579], [7.024, 4.408, 20.998], [9.067, 6.135, 24.25], [6.402, 0.887, 23.151], [10.21, 0.88, 24.668], [9.066, 2.636, 24.255], [1.405, 0.769, 20.932], [2.562, 2.638, 22.66], [5.405, 1.332, 19.327], [8.439, 1.694, 17.464], [7.818, 2.635, 22.668], [4.995, 6.025, 19.762], [10.538, 2.639, 22.864], [2.131, 4.417, 20.009], [2.049, 8.032, 17.426], [10.532, 9.635, 22.852], [7.771, 7.884, 24.618], [9.335, 7.256, 17.984], [2.562, 9.632, 22.659], [2.566, 6.134, 22.66], [8.522, 2.683, 20.668], [6.222, 4.569, 19.099], [4.956, 0.889, 24.672], [3.132, 3.679, 18.457], [3.814, 6.134, 24.248], [4.307, -0.06, 20.072], [6.601, 9.496, 16.539], [2.251, 6.361, 19.996], [8.201, 0.321, 15.916], [9.66, 4.359, 20.903], [3.472, 8.043, 19.46], [1.153, 4.389, 23.145], [2.979, 9.558, 16.65], [2.519, 7.887, 24.617], [1.924, 6.787, 15.844], [1.512, 7.894, 21.117], [9.065, 9.634, 24.248], [7.768, 0.889, 24.627], [8.568, 5.934, 20.796], [5.86, 8.421, 18.069], [4.958, 4.38, 24.667], [1.152, 7.888, 23.142], [6.4, 7.886, 23.148], [8.71, -0.202, 18.75], [6.695, 0.869, 20.839], [9.276, 0.744, 21.04], [1.422, 9.641, 18.908], [6.354, 8.211, 20.853], [8.998, 7.874, 20.147], [0.744, 6.845, 18.796], [5.485, 4.499, 15.795], [2.335, 4.019, 16.59], [4.291, 2.429, 13.562], [2.967, 1.732, 18.125], [9.732, 2.364, 19.04], [10.622, 0.9, 17.23], [6.343, 0.744, 17.616], [9.743, 9.607, 15.597], [4.569, 0.337, 13.067], [2.403, 8.567, 13.327], [4.728, 3.169, 19.735], [2.063, 0.814, 16.592], [5.253, 7.748, 19.527], [2.452, -0.04, 13.628], [10.614, 0.594, 19.353], [3.231, 1.297, 15.005], [2.811, 3.759, 13.513], [4.2, 5.61, 15.442], [1.724, 7.383, 11.949], [7.28, 2.736, 18.972], [9.483, 5.691, 16.861], [0.92, 0.039, 14.955], [0.146, 3.653, 13.167]]}, "run_times": ["melt and quench of 2 cells with the learned potential PET-MAD, 64 runs (168 atoms): 3,478 to 8,667 s each on 4 vCPUs (AMD EPYC).", "r²SCAN relaxation, 128 runs (168 atoms): 98 to 833 s each on 16 vCPUs (AMD EPYC, Intel Xeon).", "HSE06 single point, 4 runs (168 atoms): 520 to 907 s each on 16 vCPUs (AMD EPYC, Intel Xeon)."]}